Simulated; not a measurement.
{"formula": "BaCuMgTe3", "space_group": "Cmcm", "property": "band gap", "method": {"name": "HSE06, without phonons or spin–orbit coupling", "program": "dft", "known_error": "In our tests HSE06 closed several narrow gaps, of up to 0.3 eV, and an optical one of 0.75 eV. A zero can also be false where the real crystal has a lower symmetry."}, "notes": ["The calculation keeps the crystal's symmetry, so it could miss a gap that needs orbitals or charges to order, or atoms to pair."], "structure": {"cell": {"a": 4.405, "b": 13.838, "c": 11.382}, "sites": [["Ba", "4c", 0, 0.2469, 0.25], ["Cu", "4c", 0, 0.5431, 0.25], ["Mg", "4a", 0, 0, 0], ["Te", "4c", 0, 0.9457, 0.25], ["Te", "8f", 0, 0.3615, 0.5517]], "relaxed_in": "r²SCAN+rVV10", "starting_structure": "a calculated one from the Alexandria database"}, "values": {"band_gap_eV": 0.0, "band_gap_with_spin_orbit_eV": null}, "ground_state": {"method": "r²SCAN+rVV10", "program": "dft", "energy_above_hull_meV_per_atom": 69, "band_gap_eV": 0.0, "band_gap_with_spin_orbit_eV": 0.0, "magnetic_order": "none"}, "notes_on_the_results": {"notes": ["HSE06 with spin–orbit coupling wasn't run, since so plain a metal would have no gap with it either."]}, "run_times": {"this_property": ["HSE06 single point with band energies (12 atoms, 48 k-points, bands at 3 k-points): 44 s on 16 vCPUs (Intel Xeon).", "HSE06 single point (12 atoms, 48 k-points): 34 s on 16 vCPUs (Intel Xeon).", "Together these used 21 vCPU-minutes."]}}